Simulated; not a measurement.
{"step": "CH3N(CH2)CH3* → CH3N(CH2)CH2* + H*", "face": "NiAl(100)", "about": "Part of a network of reactions for the thermal atomic layer deposition of NiAl on itself. The slab was cut from the crystal at rev-vdW-DF2's lattice (a = 2.881 Å), and is 8.6 Å thick, with its lowest 57% of atoms held and Al outermost. In rev-vdW-DF2 its surface energy is 26% above that of the lowest face that was tried, (110), at chemical potentials midway between those of the film's equilibria with its two neighbouring solids. In rev-vdW-DF2's tests of this slab with Cl, CO and an adatom, a finer k-mesh than the energies' moved an energy of adsorption by up to 0.02 eV (1.4%), a wider cell (where the site was the same) by 0.007 eV (0.4%), and more held layers by 0.03 eV (1.9%), where the percentages are of those energies' mean size.", "method": "Plane-wave PAW DFT in our DFT code. rev-vdW-DF2 made the structures and vibrations, from starts that learned potentials proposed, and r²SCAN+rVV10, optB88-vdW and RPBE are single points on those structures. optB88-vdW is close kin to rev-vdW-DF2, so their agreement shows little, and RPBE has no dispersion, so it binds large fragments too weakly. A star marks what is adsorbed. Each fragment is alone in its cell on a clean face, where a film that grows is crowded and rough. Energies are electronic, with no zero-point energy unless they say so. The slab is Al48Ni36, with its lowest 48 atoms held, in a cell of 1.00 nm² by 25 Å, with a dipole correction. Its k-mesh is 2×2 shifted for structures and 3×3 shifted for energies, which are extrapolated from a Gaussian smearing of 0.2 eV. Each energy had a search for lower electronic states. rev-vdW-DF2's also tested for a magnet, and the other methods have spin only where it found one. Wavenumbers are with the slab held still, so by the reduced mass the stretch of a bond to one of its atoms is too low, by up to about half where that atom is much the lighter. Reactants and products are each at their lowest found, and apart, from runs that aren't among those timed here. Atoms count as bonded within 1.22 times the sum of their covalent radii plus 0.1 Å, and hollows of different stacking aren't told apart.", "search": "The learned potential PET-MAD began 18 scans and 40 guesses with the bonds half made, and refined the lowest, which it also tried at 24 other places. Another learned potential climbed from 32 copies of the lowest tops. DFT tried 1 of the lowest paths, and a lower one may exist. Moves between sites and conformers are taken to be faster than the step. One calculator jumped between all these structures, which is the likely cause of any warning on its trajectory's energy.", "known_errors": ["Against 15 barriers of small molecules on Ru, Rh, Ir and NiAl, derived from measurements (three are those of functionals that match molecular beams, one of them RPBE), the mean absolute error was 0.41 eV (46% of the mean size) in rev-vdW-DF2, 0.50 (55%) in r²SCAN+rVV10, 0.35 (39%) in optB88-vdW and 0.16 (18%) in RPBE. On average rev-vdW-DF2 put the 7 from the gas 0.56 eV (77%) too low, the 5 splittings on the surface 0.29 eV (31%) too low and the 3 recombinations 0.28 eV (22%) too high. In rev-vdW-DF2, 29 differences between them of over 0.2 eV (0.87 on average) were 58% off, and 86% had the right sign. So rev-vdW-DF2 missed our pass mark (0.2 eV and 25%, with differences under 50% off and 85% right in sign). RPBE met it. Trends between faces are barely tested. No measured case had a halogen, a precursor or a large ligand, or was on Mo or a silicide.", "A random 162 steps were searched again on PET-MAD alone, about three times as hard and from another seed. In rev-vdW-DF2 its top was over 0.1 eV lower (about 14% of a typical barrier) in 24, and that much higher in 11. Only 10 of the lower ones were converged saddles that lead to the products, and those were at most 0.5 eV lower.", "As a test of the program alone, VASP made r²SCAN+rVV10 single points on the same structures for 1099 steps of smaller fragments without spin. Its barriers differed from our DFT code's by a mean 0.004 eV (0.6% of their mean size), and by at most 0.03."], "outcome": "The top is a saddle that was converged on DFT's forces, with a negative curvature along its mode. DFT relaxations from its two sides gave the structures before and after it. Those could stop at 0.05 eV/Å, so either may be a shelf and no true minimum.", "top_above_the_reactants_eV": {"rev-vdW-DF2": 1.08, "r²SCAN+rVV10": 1.12, "optB88-vdW": 1.14, "RPBE": 1.24, "range": "0.16 eV, 14% of their mean size (0.06 eV without RPBE)"}, "reaction_energy_eV": {"rev-vdW-DF2": -0.65, "r²SCAN+rVV10": -0.7, "optB88-vdW": -0.71, "RPBE": -0.51, "range": "0.20 eV, 31% of their mean size (0.06 eV without RPBE)", "signs": "agree"}, "rates": {"about": "By transition-state theory, at kT/h over the highest in free energy of the top and the two sides, with no tunnelling, diffusion or count of equivalent paths. Where two fragments meet, a constant is per site, and is to be multiplied by both coverages. The adsorbate's atoms vibrate harmonically on a rigid slab, with imaginary modes and those under 50 cm⁻¹ raised to that, which understates the entropy of what is loosely bound.", "°C": [200, 300, 400], "forward": {"rev-vdW-DF2_zero_point_change_to_the_top_eV": -0.2, "rev-vdW-DF2_prefactor_over_the_top_at_300_°C_per_s": "1.6e+12", "log10_rate_constant_per_s": {"rev-vdW-DF2": [2.8, 4.4, 5.6], "r²SCAN+rVV10": [2.3, 4.1, 5.4], "optB88-vdW": [2.2, 4.0, 5.2], "RPBE": [1.1, 3.1, 4.5], "range": [1.7, 1.3, 1.1], "range_without_RPBE": [0.6, 0.4, 0.4]}}, "backward": {"rev-vdW-DF2_zero_point_change_to_the_top_eV": -0.05, "rev-vdW-DF2_prefactor_over_the_top_at_300_°C_per_s": "6.0e+12", "log10_rate_constant_per_s": {"rev-vdW-DF2": [-5.2, -2.0, 0.2], "r²SCAN+rVV10": [-6.2, -2.8, -0.5], "optB88-vdW": [-6.4, -3.1, -0.7], "RPBE": [-5.4, -2.2, 0.1], "range": [1.2, 1.1, 0.9], "range_without_RPBE": [1.2, 1.1, 0.9]}}}, "in_rev-vdW-DF2": {"apart": {"CH3N(CH2)CH3*": "C to 1 Al; N to 1 Al", "CH3N(CH2)CH2*": "C to 1 Al (×2); N to 1 Al", "H*": "H to 1 Al"}, "along_the_path": {"before": {"eV_against_the_top_on_the_structures_mesh": -1.1, "parting_C5–H6_Å": 1.1, "bonded": "C to 1 Al; N to 1 Al"}, "top": {"eV_against_the_top_on_the_structures_mesh": 0.0, "parting_C5–H6_Å": 1.47, "bonded": "C to 1 Al (×2); N to 1 Al; H to 2 Al"}, "after": {"eV_against_the_top_on_the_structures_mesh": -1.63, "parting_C5–H6_Å": 3.02, "bonded": "C to 1 Al (×2); N to 1 Al; H to 1 Al"}}, "at_the_top": {"bonds_to_the_slab_Å": {"C1–Al(s)": [2.05], "N4–Al(s)": [2.06], "C5–Al(s)": [2.3], "H6–Al(s)": [1.9, 1.99]}, "own_bonds_Å": {"C1–N4": 1.53, "N4–C5": 1.49, "N4–C9": 1.49}, "bader_charge_e": -1.55, "bader_charges_e": {"C1": -0.37, "N4": -1.13, "C5": -0.11, "C9": 0.28}, "work_function_eV": {"clean": 4.22, "with_it": 3.54}, "largest_move_of_a_slab_atom_Å": 0.14, "wavenumbers_cm-1": "1372i 129 139 183 222 272 312 366 432 501 571 605 662 765 841 923 995 1067 1081 1103 1151 1197 1238 1265 1385 1395 1417 1430 1435 2825 2915 2921 2936 2975 2998 3011", "structure_Å": "C1 0.00 0.00 1.98; H2 0.84 0.02 2.69; H3 -0.81 0.61 2.41; N4 -0.54 -1.43 1.91; C5 0.55 -2.43 2.05; H6 1.64 -1.83 1.29; H7 1.11 -2.27 2.99; H8 0.08 -3.44 2.12; C9 -1.55 -1.65 2.98; H10 -1.95 -2.67 2.90; H11 -1.08 -1.51 3.97; H12 -2.37 -0.93 2.85; Al(s) 0.38 0.72 0.10; Al(s) -1.24 -1.60 -0.01; Al(s) 1.21 -3.11 -0.04; Al(s) 2.79 -0.85 -0.01"}}, "run_times": ["a search for a fragment's poses with the learned potential PET-MAD (96 atoms): 392 s on 16 vCPUs (AMD EPYC).", "a search for a step's saddles with the learned potential PET-MAD (96 atoms): 1,858 s on 16 vCPUs (Intel Xeon).", "rev-vdW-DF2 search for a saddle and its ends in our DFT code, with the learned potential PET-MAD choosing the steps (96 atoms): 467 s on 16 vCPUs (AMD EPYC).", "rev-vdW-DF2 relaxation of a slab in our DFT code (84 atoms): 53 s on 16 vCPUs (Intel Xeon).", "rev-vdW-DF2 single point on a slab in our DFT code, with a search for lower electronic states, 3 runs (84 to 96 atoms): 25 to 516 s each on 16 vCPUs (AMD EPYC, Intel Xeon).", "r²SCAN+rVV10 single point on a slab in our DFT code, with a search for lower electronic states, 2 runs (84 to 96 atoms): 182 to 214 s each on 16 vCPUs (AMD EPYC, Intel Xeon).", "optB88-vdW single point on a slab in our DFT code, with a search for lower electronic states, 2 runs (84 to 96 atoms): 37 to 61 s each on 16 vCPUs (AMD EPYC).", "RPBE single point on a slab in our DFT code, with a search for lower electronic states, 2 runs (84 to 96 atoms): 55 to 58 s each on 16 vCPUs (Intel Xeon).", "searches for saddles and their ends with a learned potential, and not DFT (96 atoms): 25 s on one shared H100.", "rev-vdW-DF2 force constants of an adsorbate by finite differences in our DFT code, 2 runs (96 atoms): 407 to 516 s each on 16 vCPUs (AMD EPYC)."]}